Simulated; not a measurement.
{"formula": "KFeCl3", "space_group": "Pnma", "property": "electronic permittivity and Born charges", "method": {"name": "HSE06 perturbation theory, with the ions held, on the structure from r²SCAN+U (U = 2.5 eV on Fe), in its magnetic order", "program": "dft", "known_error": "In our tests of HSE06 on 15 magnetic insulators, beside four in which it gave no value or didn't finish, the electronic permittivity was typically 6% from the measured one, and no crystal's mean error was much over 10%, except in two compounds of Eu, whose values were 20 and 51% too high."}, "notes": ["The indices and the reflectance, at normal incidence, hold well below the gap and above the vibrations, and the polarisability is by Clausius and Mossotti's relation. A single permittivity is a mean over directions, and the single index and the reflectance follow from the mean electronic permittivity. The principal indices are listed lowest first, and the birefringence is their spread.", "Tensors have x along a and y in the plane of a and b, and a Born tensor is that of the atom at its site's listed position, with a row for each direction of the field. An element's sites are numbered in the structure's order.", "The structure's stability wasn't tested in HSE06.", "The remaining notes are on the crystal's structure and ground state.", "In our tests on five chlorides and bromides, the gap in r²SCAN with a U was up to 1.5 eV too narrow.", "r²SCAN+U can choose the wrong magnetic order, or give one to a crystal that really has none."], "caution": "Some of these results are doubtful; see the notes after them.", "structure": {"cell": {"a": 8.776, "b": 3.859, "c": 14.117}, "sites": [["K", "4c", 0.06, 0.25, 0.1732], ["Fe", "4c", 0.3363, 0.25, 0.9483], ["Cl", "4c", 0.2262, 0.25, 0.7954], ["Cl", "4c", 0.3237, 0.25, 0.5071], ["Cl", "4c", 0.478, 0.25, 0.099]], "relaxed_in": "r²SCAN+U (U = 2.5 eV on Fe)", "starting_structure": "a measured one from the Crystallography Open Database"}, "values": {"electronic_permittivity": 2.93, "refractive_index": 1.71, "principal_refractive_indices": [1.696, 1.698, 1.739], "birefringence": 0.043, "reflectance_below_the_gap": 0.069, "electronic_polarisability_Å3_per_formula_unit": 11.2, "electronic_permittivity_tensor": [[2.88, 0, 0], [0, 3.02, 0], [0, 0, 2.88]], "born_charges_e": [{"site": "K", "mean": 1.26, "tensor": [[1.32, 0, -0.05], [0, 1.1, 0], [0.11, 0, 1.36]]}, {"site": "Fe", "mean": 2.13, "tensor": [[1.93, 0, 0.39], [0, 2.4, 0], [0.4, 0, 2.05]]}, {"site": "Cl1", "mean": -1.12, "tensor": [[-1.05, 0, -0.24], [0, -0.87, 0], [-0.25, 0, -1.42]]}, {"site": "Cl2", "mean": -1.15, "tensor": [[-1.09, 0, -0.22], [0, -1.47, 0], [-0.18, 0, -0.89]]}, {"site": "Cl3", "mean": -1.12, "tensor": [[-1.1, 0, -0.22], [0, -1.15, 0], [-0.2, 0, -1.1]]}]}, "ground_state": {"method": "r²SCAN+U", "program": "dft", "energy_above_hull_meV_per_atom": 0, "magnetic_order": "antiferromagnetic", "kind_of_order_is_decided_in_this_method": false}, "notes_on_the_results": {"notes": ["The field's k-mesh was a little too coarse. So HSE06's response is corrected by half of the change that PBEsol+U shows from that mesh to a converged one, since HSE06's electronic permittivity changed by about that share in our tests. Uncorrected, the mean electronic permittivity is 2.91.", "The remaining notes are on the crystal's structure and ground state.", "An atom of Fe has a shortest bond of 2.36 Å, against 2.49 in the starting structure.", "The magnetic order is undecided, since the lowest states are too close to rank with confidence."]}, "run_times": {"this_property": ["HSE06 single point (20 atoms, 6 k-points, spin-polarised): 4.2 min on 16 vCPUs (Intel Xeon).", "HSE06 DFPT permittivity and Born charges with their ground state (20 atoms, 6 k-points, spin-polarised): 27 min on 32 vCPUs (Intel Xeon).", "PBEsol+U single point, 4 runs (20 atoms, spin-polarised): from 15 s (12 k-points, light settings) to 26 s (20 k-points) on 4 vCPUs, summing to 87 s.", "PBEsol+U single point (20 atoms, 84 k-points, spin-polarised): 18 s on 16 vCPUs (AMD EPYC).", "PBEsol+U search for the lowest filling of the orbitals, 2 runs (20 atoms, 6 k-points, spin-polarised, light settings): 22 to 50 s each on 4 vCPUs.", "PBEsol+U single point with band energies, 3 runs (20 atoms, 84 k-points, spin-polarised): from 44 s (bands at 120 k-points) to 48 s (bands at 96 k-points) on 16 vCPUs (Intel Xeon), summing to 2.3 min.", "PBEsol+U DFPT permittivity and Born charges with their ground state, 2 runs (20 atoms, spin-polarised): 99 s (6 k-points) and 4.8 min (20 k-points, 80-point k-mesh for the field's response in a reduced basis) on 16 vCPUs (Intel Xeon).", "Together these used 18 vCPU-hours."]}}